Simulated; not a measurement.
{"series": "Ions by the loss of NMe2 from InH₃₋ₙ(NMe2)ₙ, in the gas", "what_changes": "the number of H ligands that NMe2 replaces, n", "about": "These values are gathered from the members' own records, and the series may have further members that aren't given here. A pair of members is compared in the methods that have both. The methods disagree on it if two put it in opposite orders, each by more than any stated margin, and it's otherwise too close to tell if one is within that margin. Signs are counted likewise. A percentage is null where the mean size is within the margin. Agreement between methods doesn't show that they're right.", "quantities": [{"quantity": "the threshold at 0 K of dissociative attachment, with the electron on what is lost, in eV", "methods_and_checks": ["A threshold is the least energy that an electron has to bring for the parts at rest, with no barrier or resonance calculated, and a negative one means that the step gives out energy. Single points in PySCF, in a triple-zeta basis with diffuse functions (quadruple zeta for CCSD(T)), on ωB97X-D3(BJ) structures, with a shared spin–orbit shift and, unless the value is vertical, zero-point energy. A member may never have been made. Each ion has the lowest form that any start reached. Other isomers weren't searched for, and may lie lower. Thresholds of attachment aren't checked against measurements."], "members": [{"member": "e⁻ + InH2(NMe2) → InH2 + NMe2⁻", "ωB97M-V": 2.23, "PBE0-D3(BJ)": 2.16, "r²SCAN-D4": 2.06, "B2GP-PLYP-D3(BJ)": 2.32, "CCSD(T)": 2.3}, {"member": "e⁻ + InH(NMe2)2 → InH(NMe2) + NMe2⁻", "ωB97M-V": 2.04, "PBE0-D3(BJ)": 1.93, "r²SCAN-D4": 1.78, "B2GP-PLYP-D3(BJ)": 2.05, "CCSD(T)": 2.08}, {"member": "e⁻ + In(NMe2)3 → In(NMe2)2 + NMe2⁻", "ωB97M-V": 1.9, "PBE0-D3(BJ)": 1.74, "r²SCAN-D4": 1.49, "B2GP-PLYP-D3(BJ)": 1.88}], "agreement": {"margin": 0.05, "all methods": {"on_each_member's_sign": {"agree": 3, "disagree": 0}, "on_each_pair's_order": {"agree": 3, "disagree": 0}}, "PBE0-D3(BJ) against ωB97M-V": {"on_each_member's_sign": {"agree": 3, "disagree": 0}, "on_each_pair's_order": {"agree": 3, "disagree": 0}, "mean_difference": -0.113, "mean_absolute_difference_as_percent_of_the_mean_size": 5.5, "mean_absolute_difference_in_changes_between_members_as_percent_of_their_mean_size": 27.3}, "r²SCAN-D4 against ωB97M-V": {"on_each_member's_sign": {"agree": 3, "disagree": 0}, "on_each_pair's_order": {"agree": 3, "disagree": 0}, "mean_difference": -0.28, "mean_absolute_difference_as_percent_of_the_mean_size": 13.6, "mean_absolute_difference_in_changes_between_members_as_percent_of_their_mean_size": 72.7}, "B2GP-PLYP-D3(BJ) against ωB97M-V": {"on_each_member's_sign": {"agree": 3, "disagree": 0}, "on_each_pair's_order": {"agree": 3, "disagree": 0}, "mean_difference": 0.0267, "mean_absolute_difference_as_percent_of_the_mean_size": 1.9, "mean_absolute_difference_in_changes_between_members_as_percent_of_their_mean_size": 33.3}, "CCSD(T) against ωB97M-V": {"on_each_member's_sign": {"agree": 2, "disagree": 0}, "on_each_pair's_order": {"agree": 1, "disagree": 0}, "mean_difference": 0.055, "mean_absolute_difference_as_percent_of_the_mean_size": 2.6, "mean_absolute_difference_in_changes_between_members_as_percent_of_their_mean_size": 15.8}}}, {"quantity": "the threshold at 0 K of dissociative ionisation, in eV", "methods_and_checks": ["A threshold is the least energy that an electron has to bring for the parts at rest, with no barrier or resonance calculated, and a negative one means that the step gives out energy. Single points in PySCF, in a triple-zeta basis with diffuse functions (quadruple zeta for CCSD(T)), on ωB97X-D3(BJ) structures, with a shared spin–orbit shift and, unless the value is vertical, zero-point energy. A member may never have been made. Each ion has the lowest form that any start reached. Other isomers weren't searched for, and may lie lower. The check that follows covers only the members that are marked as within it. On 16 measured thresholds of dissociative ionisation (of halomethanes, three hydrides and three carbonyls), ωB97M-V is off by a mean of 0.25 eV (2.1%), which passes the limit of 3% that was set beforehand, as do its trends."], "members": [{"member": "e⁻ + InH2(NMe2) → InH2⁺ + NMe2 + 2 e⁻", "ωB97M-V": 9.36, "PBE0-D3(BJ)": 9.27, "r²SCAN-D4": 9.26, "B2GP-PLYP-D3(BJ)": 9.43, "CCSD(T)": 9.49}, {"member": "e⁻ + InH(NMe2)2 → InH(NMe2)⁺ + NMe2 + 2 e⁻", "ωB97M-V": 8.96, "PBE0-D3(BJ)": 8.81, "r²SCAN-D4": 8.75, "B2GP-PLYP-D3(BJ)": 8.94, "CCSD(T)": 9.07}, {"member": "e⁻ + In(NMe2)3 → In(NMe2)2⁺ + NMe2 + 2 e⁻", "note": "The methods disagree on the spin of In(NMe2)2⁺: the triplet is lower in r²SCAN-D4, by up to 0.07 eV. The relaxed In(NMe2)2⁺ is taken as the singlet in every method.", "ωB97M-V": 8.74, "PBE0-D3(BJ)": 8.54, "r²SCAN-D4": 8.44, "B2GP-PLYP-D3(BJ)": 8.67}], "agreement": {"margin": 0.05, "all methods": {"on_each_member's_sign": {"agree": 3, "disagree": 0}, "on_each_pair's_order": {"agree": 3, "disagree": 0}}, "PBE0-D3(BJ) against ωB97M-V": {"on_each_member's_sign": {"agree": 3, "disagree": 0}, "on_each_pair's_order": {"agree": 3, "disagree": 0}, "mean_difference": -0.147, "mean_absolute_difference_as_percent_of_the_mean_size": 1.6, "mean_absolute_difference_in_changes_between_members_as_percent_of_their_mean_size": 17.7}, "r²SCAN-D4 against ωB97M-V": {"on_each_member's_sign": {"agree": 3, "disagree": 0}, "on_each_pair's_order": {"agree": 3, "disagree": 0}, "mean_difference": -0.203, "mean_absolute_difference_as_percent_of_the_mean_size": 2.3, "mean_absolute_difference_in_changes_between_members_as_percent_of_their_mean_size": 32.3}, "B2GP-PLYP-D3(BJ) against ωB97M-V": {"on_each_member's_sign": {"agree": 3, "disagree": 0}, "on_each_pair's_order": {"agree": 3, "disagree": 0}, "mean_difference": -0.00667, "mean_absolute_difference_as_percent_of_the_mean_size": 0.6, "mean_absolute_difference_in_changes_between_members_as_percent_of_their_mean_size": 22.6}, "CCSD(T) against ωB97M-V": {"on_each_member's_sign": {"agree": 2, "disagree": 0}, "on_each_pair's_order": {"agree": 1, "disagree": 0}, "mean_difference": 0.12, "mean_absolute_difference_as_percent_of_the_mean_size": 1.3, "mean_absolute_difference_in_changes_between_members_as_percent_of_their_mean_size": 5.0}}}, {"quantity": "the threshold at 0 K of dissociative attachment, with the electron on what remains, in eV", "methods_and_checks": ["A threshold is the least energy that an electron has to bring for the parts at rest, with no barrier or resonance calculated, and a negative one means that the step gives out energy. Single points in PySCF, in a triple-zeta basis with diffuse functions (quadruple zeta for CCSD(T)), on ωB97X-D3(BJ) structures, with a shared spin–orbit shift and, unless the value is vertical, zero-point energy. A member may never have been made. Each ion has the lowest form that any start reached. Other isomers weren't searched for, and may lie lower. Thresholds of attachment aren't checked against measurements."], "members": [{"member": "e⁻ + InH2(NMe2) → InH2⁻ + NMe2", "ωB97M-V": 1.34, "PBE0-D3(BJ)": 1.24, "r²SCAN-D4": 1.16, "B2GP-PLYP-D3(BJ)": 1.46, "CCSD(T)": 1.4}, {"member": "e⁻ + InH(NMe2)2 → InH(NMe2)⁻ + NMe2", "ωB97M-V": 0.83, "PBE0-D3(BJ)": 0.73, "r²SCAN-D4": 0.58, "B2GP-PLYP-D3(BJ)": 0.89, "CCSD(T)": 0.89}, {"member": "e⁻ + In(NMe2)3 → In(NMe2)2⁻ + NMe2", "ωB97M-V": 0.32, "PBE0-D3(BJ)": 0.21, "r²SCAN-D4": 0.0, "B2GP-PLYP-D3(BJ)": 0.34}], "agreement": {"margin": 0.05, "all methods": {"on_each_member's_sign": {"agree": 2, "disagree": 0, "too_close_to_tell": 1}, "on_each_pair's_order": {"agree": 3, "disagree": 0}}, "PBE0-D3(BJ) against ωB97M-V": {"on_each_member's_sign": {"agree": 3, "disagree": 0}, "on_each_pair's_order": {"agree": 3, "disagree": 0}, "mean_difference": -0.103, "mean_absolute_difference_as_percent_of_the_mean_size": 12.4, "mean_absolute_difference_in_changes_between_members_as_percent_of_their_mean_size": 1.0}, "r²SCAN-D4 against ωB97M-V": {"on_each_member's_sign": {"agree": 2, "disagree": 0, "too_close_to_tell": 1}, "on_each_pair's_order": {"agree": 3, "disagree": 0}, "mean_difference": -0.25, "mean_absolute_difference_as_percent_of_the_mean_size": 30.1, "mean_absolute_difference_in_changes_between_members_as_percent_of_their_mean_size": 13.7}, "B2GP-PLYP-D3(BJ) against ωB97M-V": {"on_each_member's_sign": {"agree": 3, "disagree": 0}, "on_each_pair's_order": {"agree": 3, "disagree": 0}, "mean_difference": 0.0667, "mean_absolute_difference_as_percent_of_the_mean_size": 8.0, "mean_absolute_difference_in_changes_between_members_as_percent_of_their_mean_size": 9.8}, "CCSD(T) against ωB97M-V": {"on_each_member's_sign": {"agree": 2, "disagree": 0}, "on_each_pair's_order": {"agree": 1, "disagree": 0}, "mean_difference": 0.06, "mean_absolute_difference_as_percent_of_the_mean_size": 5.5, "mean_absolute_difference_in_changes_between_members_as_percent_of_their_mean_size": 0.0}}}]}